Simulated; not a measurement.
{"formula": "ScCoCuIn", "space_group": "F-43m", "property": "relaxed structure and formation energy", "method": {"name": "r²SCAN", "program": "dft", "known_error": "On magnetic metals in our tests, it missed measured formation enthalpies by 0.08 eV per atom and volumes by 2% on average. Its competing phases and elements may have used any of our builds. Put on one zero, their energies agreed within 0.13 meV per atom in nine of ten, but about one magnetic run in fifty ended in another state."}, "notes": ["A learned potential took the relaxation's first steps, and DFT finished it. No distortion of lower symmetry was looked for, except any that an order of spins or orbitals brings, so the crystal may be unstable against one.", "The hull is built from a list of measured and predicted phases of these elements, in the same method. Most of those were relaxed by a learned potential and then loosely by DFT, which in a few left the potential's cell as it was.", "In our tests the cohesive energies of 22 transition metals missed by 0.4 eV per atom on average, and a compound carries its elements' errors in proportion.", "The states at the Fermi level are averaged over about 0.1 eV.", "Our list of phases has no other structure of this formula, so none was compared.", "r²SCAN puts the magnetic metals Cr, Fe and Co too low in energy beside many of their compounds, so one that has been made can seem unstable, most of all where that element is among its competing phases. In our tests, the formation energies of CoSb, Co₂P, Zr₂Co, HfCo₂, FeGe, FeSi and Cr₃Si lay about 0.1 to 0.2 eV per atom above measured ones, but those of Pt's alloys with Cr or Fe (CrPt₃, FePt, FePt₃ and Fe₃Pt) lay about as far below.", "r²SCAN can give a metal moments that are too large, or that the real one lacks, and can choose the wrong order."], "values": {"formation_energy_eV_per_atom": -0.279, "energy_above_hull_meV_per_atom": 46, "cohesive_energy_eV_per_atom": 4.04, "band_gap_eV": 0.0, "states_at_fermi_level_per_eV_per_atom": 0.43, "unenhanced_sommerfeld_coefficient_mJ_per_K2_per_mol_of_atoms": 1.0, "density_g_per_cm3": 7.32, "volume_Å3_per_atom": 16.0, "magnetic_order": "antiferromagnetic", "kind_of_order_is_decided_in_this_method": true, "net_moment_μB_per_formula_unit": 0.0, "dimensions_of_bonding": 3, "is_polar": false, "nearest_neighbours_Å": {"Co–In": 2.75, "Sc–Co": 2.75, "Sc–Cu": 2.75}, "neighbours": {"Sc": "4 Co at 2.75 Å, 4 Cu at 2.75 Å and 6 In at 3.17 Å", "Co": "4 Sc at 2.75 Å, 4 In at 2.75 Å and 6 Cu at 3.17 Å", "Cu": "4 Sc at 2.75 Å, 4 In at 2.75 Å and 6 Co at 3.17 Å", "In": "4 Co at 2.75 Å, 4 Cu at 2.75 Å and 6 Sc at 3.17 Å"}, "lowest_mixture_of_other_formulas": [{"formula": "ScCu4In", "space_group": "F-43m", "share_of_atoms": 0.375, "formation_energy_eV_per_atom": -0.3, "structure_is_from": "the Materials Project"}, {"formula": "Sc11Co4In9", "space_group": "Cmmm", "share_of_atoms": 0.237, "formation_energy_eV_per_atom": -0.494, "structure_is_from": "Alexandria"}, {"formula": "Sc4Co2In5", "space_group": "P2/m", "share_of_atoms": 0.217, "formation_energy_eV_per_atom": -0.44, "structure_is_from": "OQMD"}, {"formula": "Co", "share_of_atoms": 0.171}], "energy_above_that_mixture_meV_per_atom": 46}, "structure": {"cell": {"a": 6.35}, "sites": [["Sc", "4a", 0, 0, 0], ["Co", "4c", 0.25, 0.25, 0.25], ["Cu", "4d", 0.75, 0.75, 0.75], ["In", "4b", 0.5, 0.5, 0.5]], "relaxed_in": "r²SCAN", "before_relaxation": {"source": "a calculated one from the Open Quantum Materials Database", "space_group": "F-43m", "cell": {"a": 6.312}, "sites": [["Sc", "4a", 0, 0, 0], ["Co", "4c", 0.25, 0.25, 0.25], ["Cu", "4d", 0.75, 0.75, 0.75], ["In", "4b", 0.5, 0.5, 0.5]]}}, "notes_on_the_results": {"notes": ["The formation energy is relative to hcp Sc (ferromagnetic in r²SCAN, unlike the real metal; the moments lower that metal by about 40 meV per Sc atom), ferromagnetic fcc Co (lower in r²SCAN than its usual form), fcc Cu and tetragonal In."]}, "run_times": {"relaxation_and_ground_state": ["The learned potential PET-OMat, first guess at the structure, which DFT may not use (4 atoms): 7 s on 4 vCPUs (Intel Xeon).", "r²SCAN single point, 6 runs: from 5 s (4 atoms, 5×5×5 k-mesh, spin-polarised) to 48 s (8 atoms, 432 k-points, spin-polarised, light settings) on 4 vCPUs, summing to 2.3 min.", "r²SCAN single point, 3 runs (spin-polarised): from 13 s (16 atoms, 216 k-points, light settings) to 37 s (16 atoms, 864 k-points) on 16 vCPUs (AMD EPYC), summing to 72 s.", "r²SCAN relaxation (4 atoms, 9×9×9 k-mesh, spin-polarised, 5 steps): 26 s on 4 vCPUs (Intel Xeon).", "r²SCAN relaxation, 2 runs (spin-polarised, 4 steps): 10 s (4 atoms, 15×15×15 k-mesh) and 25 s (16 atoms, 147 k-points) on 16 vCPUs.", "r²SCAN single point with band energies (8 atoms, 1,728 k-points, bands at 186 k-points, spin-polarised): 28 s on 16 vCPUs (AMD EPYC).", "Together these used 47 vCPU-minutes."]}}